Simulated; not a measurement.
{"formula": "SrLa2Sc2O7", "space_group": "I4/mmm", "property": "spin–orbit splittings at the band edges", "method": {"name": "r²SCAN with spin–orbit coupling", "program": "dft", "known_error": "In our tests on 11 semiconductors with no atom heavier than tellurium, r²SCAN's split-off energies were typically 5% under the measured ones (in Carrier and Wei, arXiv:cond-mat/0403409), while its gaps are usually too narrow, and its spin splittings have had only one test against measurement (Sakano et al., arXiv:1205.3005)."}, "notes": ["The bands, and so the gap, were made self-consistent with spin–orbit coupling, with no atom moved.", "The crystal has an inversion, which with time reversal keeps every level twofold, so no band's spins are split.", "Coordinates of k are in the reciprocal axes of the conventional cell.", "The remaining notes are on the crystal's structure and ground state.", "The gap in r²SCAN is typically 20 to 30% too narrow, by our tests."], "values": {"r²SCAN_gap_without_the_coupling_eV": 3.87, "r²SCAN_gap_with_the_coupling_eV": 3.87, "valence_top_at": "zone-boundary point k = (0.5, 0.5, 0)", "conduction_bottom_at": "zone-boundary point k = (0, 0, 1)", "valence_spin_splitting_meV": 0, "valence_spin_splitting_coefficient_α_eV_Å": 0, "conduction_spin_splitting_meV": 0, "conduction_spin_splitting_coefficient_α_eV_Å": 0}, "structure": {"cell": {"a": 4.054, "c": 20.763}, "sites": [["Sr", "2a", 0, 0, 0], ["La", "4e", 0, 0, 0.1827], ["Sc", "4e", 0, 0, 0.4023], ["O", "2b", 0, 0, 0.5], ["O", "4e", 0, 0, 0.2926], ["O", "8g", 0, 0.5, 0.1073]], "relaxed_in": "r²SCAN", "starting_structure": "a calculated one from the Materials Project"}, "ground_state": {"method": "r²SCAN", "program": "dft", "energy_above_hull_meV_per_atom": 42, "magnetic_order": "none"}, "notes_on_the_results": {"notes": ["Without the coupling, neither edge is a threefold level that lies clear of the other bands, so no split-off energy is given."]}, "run_times": {"this_property": ["r²SCAN+SOC single point with band energies (12 atoms, 64 k-points, with a search for the band edges over many further k-points): 18 s on 16 vCPUs (AMD EPYC)."]}}